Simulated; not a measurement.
{"formula": "BaPdIn5", "space_group": "P4/mmm", "property": "plasma frequency and Fermi velocity", "method": {"name": "r²SCAN", "program": "The DFT code and BoltzTraP2 26.3.1", "known_error": "In our tests on 28 metals, its plasma frequencies missed the measured ones by 13% in the median and were mostly too high, most of all in the magnets Fe and FeSn, at 1.7 and 2.6 times the measured."}, "notes": ["BoltzTraP2 interpolated the bands from 288 irreducible k-points. The sums over the Fermi surface are at 300 K, without spin–orbit coupling. The plasma frequency is Drude's, unscreened. All electrons are taken to have one mean free path λ, which isn't calculated. Correlations that make electrons heavier are left out."], "values": {"plasma_frequency_eV": 5.3, "rms_fermi_velocity_1e5_m_per_s": 9.02, "resistivity_times_mean_free_path_1e-16_ohm_m2": 16.4, "lowest_plasma_frequency_eV": 4.75, "highest_plasma_frequency_eV": 5.56, "resistivity_times_mean_free_path_along_best_axis_1e-16_ohm_m2": 14.9, "resistivity_times_mean_free_path_along_worst_axis_1e-16_ohm_m2": 20.5}, "structure": {"cell": {"a": 4.853, "c": 7.897}, "sites": [["Ba", "1a", 0, 0, 0], ["Pd", "1b", 0, 0, 0.5], ["In", "1c", 0.5, 0.5, 0], ["In", "4i", 0, 0.5, 0.3114]], "relaxed_in": "r²SCAN", "starting_structure": "a calculated one from the Alexandria database"}, "ground_state": {"method": "r²SCAN", "program": "dft", "energy_above_hull_meV_per_atom": 116, "magnetic_order": "none"}, "notes_on_the_results": {"notes": ["The plasma frequency is 5.56 eV in the ab plane and 4.75 along c, with a root mean square of 5.30. On their own k-mesh, these sums have 0.35 states per eV and atom at the Fermi level.", "The resistivity times λ is 14.9 × 10⁻¹⁶ Ω m² in the ab plane and 20.5 along c, with a harmonic mean of 16.4."]}, "run_times": {"this_property": ["r²SCAN single point with band energies, 2 runs (7 atoms, 256 k-points): 14 s (bands at 50 k-points) and 18 s (bands at 126 k-points) on 4 vCPUs (AMD EPYC).", "r²SCAN single point with band energies, 3 runs (7 atoms, 256 k-points): from 10 s (bands at 288 k-points) to 15 s (bands at 320 k-points) on 16 vCPUs (AMD EPYC), summing to 36 s.", "BoltzTraP2, band interpolation and Boltzmann transport, 3 runs (7 atoms, 5 bands): from 8 s (50 irreducible k-points) to 9 s (126 irreducible k-points) on 4 vCPUs (AMD EPYC), summing to 25 s.", "Together these used 13 vCPU-minutes."]}}